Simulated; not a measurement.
{"formula": "CrVO4", "space_group": "Pmn2_1", "property": "Bader charges", "method": {"name": "r²SCAN+U (U = 1 eV on Cr and 1 eV on V), with Bader's analysis of the density", "program": "our DFT code", "known_error": "In our tests on over 100 crystals, our DFT code's and VASP's mean charges of an element differed by 0.01 e in the median, and by about 0.3 e at most, in perchlorates, where our DFT code's match a calculation with all the electrons."}, "notes": ["Sites are numbered by element in the order of the structure's list, and are given only where an element's atoms differ by 0.05 e or more.", "A Bader charge is not an oxidation state: in a salt it's usually smaller, and in an alloy it also counts how the atoms share the space.", "Our own script averages the atoms' charges, and gives any maximum of the density on a bond between two like atoms of a non-metal or metalloid to those atoms.", "The remaining notes are on the crystal's structure and ground state.", "In our tests on oxides, the gap in r²SCAN with a U missed measured ones by 0.5 eV on average, and was about as often too wide as too narrow.", "r²SCAN+U can choose the wrong magnetic order, or give one to a crystal that really has none."], "structure": {"cell": {"a": 6.36, "b": 6.509, "c": 5.766}, "sites": [["Cr", "2a", 0, 0.2399, 0], ["Cr", "2a", 0, 0.7514, 0.2477], ["V", "2a", 0, 0.2141, 0.5083], ["V", "2a", 0, 0.7241, 0.7686], ["O", "2a", 0, 0.5468, 0.9927], ["O", "2a", 0, 0.572, 0.5177], ["O", "2a", 0, 0.9407, 0.9824], ["O", "2a", 0, 0.9464, 0.5032], ["O", "4b", 0.1944, 0.247, 0.7337], ["O", "4b", 0.194, 0.2509, 0.2644]], "relaxed_in": "r²SCAN+U (U = 1 eV on Cr and 1 eV on V)", "starting_structure": "a calculated one from the Open Quantum Materials Database"}, "values": {"mean_charges_e": {"Cr": 1.94, "V": 2.37, "O": -1.08}, "charges_of_unlike_sites_e": {"O1": -1.03, "O2": -1.03, "O3": -1.11, "O4": -1.06, "O5": -1.09, "O6": -1.11}, "mean_basin_volumes_Å3": {"Cr": 7.5, "V": 6.3, "O": 11.5}}, "ground_state": {"method": "r²SCAN+U", "program": "our DFT code", "energy_above_hull_meV_per_atom": 44, "magnetic_order": "ferromagnetic"}, "notes_on_the_results": {"notes": ["The remaining notes are on the crystal's structure and ground state.", "The crystal's relaxation began in space group I4_1md with 12 atoms in the primitive cell, and didn't keep that symmetry.", "The crystal lies 44 meV per atom above another structure of this formula, a measured one (COD 1537316) in space group Cmcm.", "The gap depends on the magnetic order: on the k-points of the final runs in r²SCAN+U, an order with opposed spins at +5.7 meV per Cr has a gap about 0.3 eV wider than the given order's."]}, "run_times": {"this_property": ["Our DFT code, r²SCAN+U single point with Bader charges (48 atoms, 80 k-points, spin-polarised): 84 s on 16 vCPUs (AMD EPYC)."]}}